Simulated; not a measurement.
{"formula": "SrY2Al9", "space_group": "R-3m", "property": "electric field gradients and quadrupole couplings", "method": {"name": "r²SCAN", "program": "dft", "known_error": "In our tests on 74 crystals, 83 quadrupole couplings of various elements lay typically 10% from the measured ones, and within 25% four times in five, though small ones can be far off."}, "notes": ["The gradients are for atoms at rest. Vzz is the tensor's principal value of largest size. A coupling is the size of eQVzz/h, for the isotope's tabulated quadrupole moment Q (Stone, IAEA, INDC(NDS)-0833, 2021). A site's number counts its element's sites in the structure's order."], "caution": "Some of these results are doubtful; see the notes after them.", "structure": {"cell": {"a": 5.652, "c": 26.322}, "sites": [["Sr", "3a", 0, 0, 0], ["Y", "6c", 0, 0, 0.1424], ["Al", "3b", 0, 0, 0.5], ["Al", "6c", 0, 0, 0.3361], ["Al", "18h", 0.1627, 0.8373, 0.2486]], "relaxed_in": "r²SCAN", "starting_structure": "a calculated one from the Alexandria database"}, "values": {"sites": {"Sr": {"Vzz_1e21_V_per_m2": 0.39, "asymmetry": 0.0, "isotope": "87Sr", "quadrupole_coupling_size_MHz": 2.86, "highest_NQR_line_MHz": 0.477}, "Y": {"Vzz_1e21_V_per_m2": 2.44, "asymmetry": 0.0}, "Al1": {"Vzz_1e21_V_per_m2": 0.43, "asymmetry": 0.0, "Vzz_axis": "along c", "isotope": "27Al", "quadrupole_coupling_size_MHz": 1.53, "highest_NQR_line_MHz": 0.46}, "Al2": {"Vzz_1e21_V_per_m2": -1.44, "asymmetry": 0.0, "Vzz_axis": "along c", "isotope": "27Al", "quadrupole_coupling_size_MHz": 5.09, "highest_NQR_line_MHz": 1.53}, "Al3": {"Vzz_1e21_V_per_m2": 0.8, "asymmetry": 0.56, "Vzz_axis": "at 26° to its shortest bond (to Al)", "isotope": "27Al", "quadrupole_coupling_size_MHz": 2.82, "highest_NQR_line_MHz": 0.802}}}, "ground_state": {"method": "r²SCAN", "program": "dft", "energy_above_hull_meV_per_atom": 43, "magnetic_order": "none"}, "notes_on_the_results": {"notes": ["By Löwdin's projections, Al1's p orbital along the axis of Vzz holds 0.70 electrons, and the two across it 0.82 each on average; Al2's p orbital along the axis of Vzz holds 0.69 electrons, and the two across it 0.67 each on average; Al3's p orbital along the axis of Vzz holds 0.66 electrons, and the two across it 0.79 each on average. These counts move charge from anions to cations, so they compare only between sites with like neighbours, and to about 0.03 electron. In our tests an imbalance of under 0.2 electron followed the gradient poorly.", "At Sr and Y, a coarser mesh of k-points may change the gradient by up to a quarter, or by 0.04 × 10²¹ V/m² where it is small."]}, "run_times": {"this_property": ["r²SCAN single point with electric field gradients (12 atoms, 864 k-points): 6 s on 16 vCPUs (AMD EPYC).", "r²SCAN single point with electric field gradients (12 atoms, 392 k-points): 8 s on 4 vCPUs (AMD EPYC).", "r²SCAN single point (12 atoms, 392 k-points): 13 s on 4 vCPUs (AMD EPYC).", "Together these used 3.0 vCPU-minutes."]}}